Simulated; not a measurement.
{"formula": "Sr2Rh4Sn3Bi", "space_group": "P-4m2", "property": "Bader charges", "method": {"name": "r²SCAN, with Bader's analysis of the density", "program": "our DFT code", "known_error": "In our tests on over 100 crystals, our DFT code's and VASP's mean charges of an element differed by 0.01 e in the median, and by about 0.3 e at most, in perchlorates, where our DFT code's match a calculation with all the electrons."}, "notes": ["Sites are numbered by element in the order of the structure's list, and are given only where an element's atoms differ by 0.05 e or more.", "A Bader charge is not an oxidation state: in a salt it's usually smaller, and in an alloy it also counts how the atoms share the space.", "Our own script averages the atoms' charges, and gives any maximum of the density on a bond between two like atoms of a non-metal or metalloid to those atoms.", "Electrons between the atoms, as in an electride, count as an atom's unless the density has a maximum there.", "The values leave out spin–orbit coupling."], "structure": {"cell": {"a": 4.605, "c": 10.695}, "sites": [["Sr", "2g", 0, 0.5, 0.2425], ["Rh", "1a", 0, 0, 0], ["Rh", "1b", 0.5, 0.5, 0], ["Rh", "2g", 0, 0.5, 0.6323], ["Sn", "1c", 0.5, 0.5, 0.5], ["Sn", "2g", 0, 0.5, 0.8777], ["Bi", "1d", 0, 0, 0.5]], "relaxed_in": "r²SCAN", "starting_structure": "a calculated one from the Alexandria database"}, "values": {"mean_charges_e": {"Sr": 1.43, "Rh": -0.9, "Sn": 0.23, "Bi": 0.08}, "charges_of_unlike_sites_e": {"Rh1": -0.8, "Rh2": -0.79, "Rh3": -1.01}, "mean_basin_volumes_Å3": {"Sr": 19.1, "Rh": 23.8, "Sn": 22.7, "Bi": 25.4}}, "ground_state": {"method": "r²SCAN", "program": "our DFT code", "energy_above_hull_meV_per_atom": 52, "magnetic_order": "none"}, "run_times": {"this_property": ["Our DFT code, r²SCAN single point with Bader charges (10 atoms, 384 k-points): 42 s on 4 vCPUs (AMD EPYC)."]}}